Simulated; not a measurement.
{"material": "amorphous SiO₂/largely crystalline HfO₂ with an oxide layer of 75% Nb and 25% Ca", "family": "dipole layers between amorphous silica and largely crystalline hafnia", "design": {"dopant": "Ca", "codopant": "Nb", "share": 75}, "added_cations_1e14_per_cm2": {"Ca": 1.81, "Nb": 5.44}, "method": "Learned potentials made this structure. NEP89 quenched the two films, and PET-MAD relaxed them, and then, with every mass set to 25 u, melted the middle of the stack at 5000 K, held it at 3200 K for 4.5 ps, cooled it to 1400 K in 9 ps and then to 100 K, and relaxed it. r²SCAN at 500 eV (PAW, Γ point, dipole correction) then relaxed it for up to 12 steps, towards 0.12 eV/Å. Atoms tagged 0 stayed where the potentials put them, and those tagged 2 moved as one body. The undoped stacks' and crystalline oxides' values were calculated beforehand in the DFT code, with the same PAW files. A threshold shift is the vacuum step of a blank, which is the same stack with a layer of HfO₂, less this stack's.", "check_against_measurements": "This method missed its check: for six elements, differences between mean shifts were 0.32 V off, where 0.25 was allowed and predicting no change gives 0.44. That supports a large change's direction, and not its size. The other quantities are unchecked. No measured shift was compared for Ca. No measured shift was compared for Nb.", "limits": "There is no silicon channel, gate metal or fixed charge, and the layer was put at the interface by hand. The potentials have no explicit long-range electrostatics. PET-MAD's energies favour large dipoles more than r²SCAN's do, so it probably exaggerates differences between layers. The slab's free faces can set its gap. The melt's height is fixed by an assumed volume for each oxide, which the added thickness mostly repeats.", "note": "This is one small glass. Its step scatters from glass to glass by 0.6 to 1.2 V, depending on the layer, so only the mean of many is a prediction. A state's shares are as the DFT code divides it among the atoms, and another division would give other shares.", "zero_of_the_shifts": "The blank only adds HfO₂ to HfO₂, which should shift nothing, yet its vacuum step lies 0.26 ± 0.05 V from that of the stack with no layer, for an unknown cause. So the zero of these shifts is unsure by about that much, and those from the blank were mostly more negative than the measured ones.", "threshold_shift_of_all_cells_V": {"mean": -0.289, "standard_error": 0.073, "cells": 126, "mean_from_the_stack_with_no_layer": -0.029}, "r2SCAN": {"vacuum_step_hafnia_less_silica_eV": -1.324, "slab_gap_eV": 3.541, "highest_filled_state_shares": {"O": 0.95, "Si": 0.0, "Hf": 0.05, "Nb": 0.0, "Ca": 0.0}, "lowest_empty_state_shares": {"O": 0.32, "Si": 0.04, "Hf": 0.0, "Nb": 0.65, "Ca": 0.0}, "threshold_shift_V": -0.137, "largest_force_left_eV_per_angstrom": 0.094, "dopants": {"Ca": {"effective_coordination_number": 4.97, "oxygen_bond_angstrom": 2.398, "share_of_its_oxygens_on_Si": 0.09, "share_of_its_oxygens_on_Hf": 0.64}, "Nb": {"effective_coordination_number": 4.42, "oxygen_bond_angstrom": 1.916, "share_of_its_oxygens_on_Si": 0.46, "share_of_its_oxygens_on_Hf": 0.29}}, "Si_O_Si_bridges": 42, "oxygens_on_one_Si": 12, "O_O_bonds": 0}, "structure_from_the_learned_potentials": {"cell_angstrom": [10.5, 10.5, 30.0], "elements": "O Si O O O O O O O O O O O Si Si Si O O Si Si O O O O Si Si O Si Si O Si O Si O O O O Si O Si Si O O O Si O O O O O Si O O O O O O O Si O Si O Si O O Si Si Si Si O O O Hf O O Hf Hf O O O O O O O O O O O O Hf O O O Hf O Hf O O O O O O Hf O Hf O O Hf Hf Hf O O Hf O O O Hf Hf O O O O Hf O Hf Hf O Hf O Hf O Hf O O Hf Hf O O O Hf O O O Hf O Nb Nb O O O O Nb Nb O O O Ca O O O O O O Nb O O Nb Ca O", "tags": "0110011100010000110011011111000110010011100000101001011000011110001100111112112222211121222111121121222111221121222211221121212211222112221112121111111111111111111111111", "positions_angstrom": [[9.02, 7.674, 6.288], [7.355, 8.749, 13.398], [7.224, 5.251, 12.61], [6.569, 7.898, 8.897], [5.704, 0.952, 7.939], [3.041, 7.131, 10.94], [4.725, 5.943, 13.162], [2.354, 1.882, 9.903], [7.184, 9.766, 6.35], [5.627, 4.313, 5.721], [6.888, 3.154, 7.606], [1.096, 3.458, 11.829], [9.786, 10.264, 6.247], [10.114, 6.482, 6.626], [3.222, 9.884, 6.568], [6.782, 3.162, 5.978], [8.133, 0.858, 15.161], [1.491, 0.653, 18.539], [4.653, 4.762, 6.987], [9.652, 3.538, 6.262], [5.661, 6.046, 10.611], [0.588, 6.741, 10.48], [3.261, 10.345, 8.12], [5.818, 2.838, 9.958], [7.515, 3.751, 13.121], [2.052, 6.285, 9.973], [2.11, 9.754, 10.326], [3.465, 2.129, 15.927], [9.175, 4.836, 8.884], [6.327, 1.685, 5.487], [5.993, 0.391, 6.415], [6.729, 9.837, 10.395], [2.733, 8.672, 11.378], [0.166, 2.249, 6.121], [3.303, 5.57, 6.563], [6.584, 7.69, 12.43], [5.41, 5.811, 7.953], [2.508, 6.942, 6.98], [1.366, 8.451, 12.352], [5.188, 2.514, 11.413], [7.736, 8.805, 9.613], [2.224, 7.022, 8.572], [3.272, 8.268, 6.487], [9.987, 6.098, 8.218], [8.67, 9.215, 6.778], [1.891, 0.118, 5.946], [8.79, 8.084, 10.652], [4.352, 3.371, 7.824], [4.88, 0.95, 11.409], [10.084, 5.055, 5.815], [0.534, 0.724, 6.65], [9.743, 4.347, 10.295], [1.067, 7.062, 6.268], [1.886, 8.562, 19.0], [6.335, 2.829, 12.497], [8.748, 9.251, 8.4], [8.274, 3.358, 5.406], [9.363, 3.619, 7.845], [5.638, 2.512, 8.412], [4.252, 9.119, 11.781], [5.62, 10.04, 11.604], [3.771, 3.288, 11.607], [10.154, 4.242, 11.845], [4.597, 10.316, 5.847], [0.81, 0.624, 8.279], [6.348, 6.304, 9.153], [2.359, 3.277, 10.782], [5.998, 6.214, 12.186], [2.168, 0.381, 9.169], [7.698, 5.417, 9.148], [7.065, 8.583, 14.954], [2.315, 4.683, 9.916], [0.09, 7.492, 18.779], [5.537, 3.685, 19.044], [7.269, 8.892, 20.871], [2.006, 0.783, 24.161], [1.868, 10.109, 20.449], [0.254, 6.362, 17.107], [3.754, 7.182, 24.593], [3.754, 9.989, 24.534], [7.253, 9.99, 24.541], [7.256, 1.932, 24.592], [3.755, 4.739, 24.539], [7.351, 0.881, 20.785], [7.288, 3.647, 20.938], [3.785, 3.656, 20.955], [8.995, 4.786, 22.585], [7.126, 8.054, 17.254], [9.004, 7.507, 22.778], [9.004, 0.785, 24.164], [5.503, 10.034, 22.58], [5.455, 8.942, 18.959], [5.496, 6.459, 18.968], [5.526, 10.284, 20.474], [0.371, 6.125, 20.241], [2.005, 6.034, 24.166], [8.746, 6.3, 18.787], [3.657, 6.191, 20.674], [8.994, 10.034, 22.579], [9.025, 1.146, 18.837], [7.253, 4.741, 24.547], [5.504, 4.785, 22.584], [5.506, 0.784, 24.165], [0.631, 9.374, 16.577], [5.492, 5.075, 20.493], [3.728, 8.857, 20.874], [3.755, 1.93, 24.591], [0.256, 3.37, 23.066], [0.199, 2.391, 19.18], [2.075, 4.892, 20.438], [2.002, 4.781, 22.583], [9.006, 3.674, 19.031], [3.757, 8.619, 23.063], [2.006, 2.255, 22.774], [5.505, 7.506, 22.78], [2.002, 10.03, 22.578], [3.804, 7.642, 19.194], [8.981, 5.067, 20.49], [0.253, 9.989, 24.531], [0.256, 7.182, 24.591], [3.602, 0.835, 20.483], [0.296, 0.968, 20.69], [0.256, 8.618, 23.061], [2.388, 0.91, 15.504], [7.255, 3.375, 23.068], [9.064, 10.261, 20.436], [7.256, 7.183, 24.594], [3.756, 3.37, 23.065], [0.257, 3.655, 20.89], [7.301, 2.343, 19.321], [0.257, 1.93, 24.59], [9.004, 6.036, 24.169], [5.507, 2.257, 22.779], [0.196, 8.892, 20.923], [7.194, 7.611, 19.257], [5.506, 6.035, 24.169], [9.005, 2.258, 22.777], [0.254, 4.74, 24.537], [2.091, 3.347, 19.055], [3.974, 2.372, 19.231], [6.026, 0.05, 16.458], [2.005, 7.504, 22.776], [5.114, 6.519, 16.165], [7.254, 8.624, 23.066], [6.59, 10.113, 12.913], [4.013, 6.705, 14.789], [5.616, 8.796, 16.391], [4.351, 8.509, 14.726], [9.028, 3.38, 12.636], [7.288, 2.693, 17.217], [3.646, 8.924, 17.174], [1.706, 5.012, 16.912], [2.165, 10.207, 17.0], [7.43, 3.591, 14.727], [9.08, 8.879, 18.842], [4.861, 2.106, 15.114], [8.775, 9.592, 16.427], [0.347, 3.719, 17.134], [10.121, 5.753, 12.569], [2.529, 5.856, 18.422], [8.974, 8.505, 13.21], [5.658, 1.178, 19.045], [2.301, 6.114, 15.375], [6.776, 1.916, 15.641], [7.25, 6.164, 20.789], [3.671, 1.555, 17.43], [10.172, 7.568, 11.927], [8.808, 4.702, 17.004], [2.872, 3.636, 16.061]]}, "structure_after_r2SCAN": {"cell_angstrom": [10.5, 10.5, 30.0], "elements": "O Si O O O O O O O O O O O Si Si Si O O Si Si O O O O Si Si O Si Si O Si O Si O O O O Si O Si Si O O O Si O O O O O Si O O O O O O O Si O Si O Si O O Si Si Si Si O O O Hf O O Hf Hf O O O O O O O O O O O O Hf O O O Hf O Hf O O O O O O Hf O Hf O O Hf Hf Hf O O Hf O O O Hf Hf O O O O Hf O Hf Hf O Hf O Hf O Hf O O Hf Hf O O O Hf O O O Hf O Nb Nb O O O O Nb Nb O O O Ca O O O O O O Nb O O Nb Ca O", "tags": "0110011100010000110011011111000110010011100000101001011000011110001100111112112222211121222111121121222111221121222211221121212211222112221112121111111111111111111111111", "positions_angstrom": [[9.02, 7.674, 6.288], [7.396, 8.628, 13.45], [7.265, 5.153, 12.712], [6.569, 7.898, 8.897], [5.704, 0.952, 7.939], [3.09, 7.128, 10.914], [4.776, 5.814, 13.171], [2.379, 1.879, 9.887], [7.184, 9.766, 6.35], [5.627, 4.313, 5.721], [6.888, 3.154, 7.606], [1.13, 3.464, 11.809], [9.786, 10.264, 6.247], [10.114, 6.482, 6.626], [3.222, 9.884, 6.568], [6.782, 3.162, 5.978], [8.307, 0.534, 15.173], [1.702, 0.296, 18.606], [4.653, 4.762, 6.987], [9.652, 3.538, 6.262], [5.716, 5.996, 10.632], [0.63, 6.673, 10.494], [3.261, 10.345, 8.12], [5.816, 2.792, 9.961], [7.572, 3.627, 13.145], [2.099, 6.266, 9.969], [2.152, 9.754, 10.332], [3.664, 1.763, 15.975], [9.175, 4.836, 8.884], [6.327, 1.685, 5.487], [5.993, 0.391, 6.415], [6.778, 9.783, 10.469], [2.761, 8.656, 11.382], [0.166, 2.249, 6.121], [3.303, 5.57, 6.563], [6.63, 7.593, 12.452], [5.41, 5.811, 7.953], [2.508, 6.942, 6.98], [1.387, 8.419, 12.336], [5.214, 2.452, 11.422], [7.761, 8.775, 9.627], [2.224, 7.022, 8.572], [3.272, 8.268, 6.487], [9.987, 6.098, 8.218], [8.67, 9.215, 6.778], [1.891, 0.118, 5.946], [8.827, 8.024, 10.629], [4.352, 3.371, 7.824], [4.935, 0.887, 11.454], [10.084, 5.055, 5.815], [0.534, 0.724, 6.65], [9.747, 4.34, 10.289], [1.067, 7.062, 6.268], [2.076, 8.183, 19.089], [6.37, 2.765, 12.488], [8.748, 9.251, 8.4], [8.274, 3.358, 5.406], [9.363, 3.619, 7.845], [5.638, 2.512, 8.412], [4.272, 9.077, 11.843], [5.656, 9.97, 11.671], [3.798, 3.222, 11.621], [10.175, 4.219, 11.835], [4.597, 10.316, 5.847], [0.81, 0.624, 8.279], [6.348, 6.304, 9.153], [2.399, 3.264, 10.779], [6.054, 6.114, 12.214], [2.168, 0.381, 9.169], [7.698, 5.417, 9.148], [7.149, 8.334, 14.995], [2.393, 4.669, 9.909], [0.296, 7.101, 18.877], [5.724, 3.302, 19.111], [7.456, 8.503, 20.924], [2.205, 0.392, 24.228], [2.064, 9.73, 20.52], [0.451, 5.943, 17.225], [3.954, 6.791, 24.66], [3.954, 9.598, 24.601], [7.452, 9.6, 24.609], [7.455, 1.541, 24.659], [3.954, 4.349, 24.606], [7.556, 0.496, 20.831], [7.49, 3.256, 20.996], [3.969, 3.26, 21.014], [9.194, 4.395, 22.652], [7.348, 7.714, 17.301], [9.203, 7.116, 22.845], [9.203, 0.394, 24.231], [5.702, 9.643, 22.647], [5.654, 8.571, 18.983], [5.69, 6.084, 19.048], [5.723, 9.892, 20.536], [0.562, 5.733, 20.341], [2.204, 5.643, 24.233], [8.949, 5.927, 18.872], [3.861, 5.81, 20.768], [9.193, 9.644, 22.647], [9.229, 0.763, 18.886], [7.452, 4.351, 24.614], [5.703, 4.395, 22.652], [5.705, 0.394, 24.232], [0.817, 9.038, 16.637], [5.692, 4.692, 20.562], [3.95, 8.473, 20.942], [3.954, 1.539, 24.659], [0.455, 2.98, 23.133], [0.4, 2.014, 19.236], [2.28, 4.521, 20.515], [2.202, 4.391, 22.65], [9.208, 3.298, 19.084], [3.956, 8.229, 23.13], [2.205, 1.864, 22.841], [5.704, 7.116, 22.847], [2.201, 9.64, 22.646], [3.99, 7.251, 19.28], [9.176, 4.675, 20.559], [0.452, 9.598, 24.598], [0.455, 6.791, 24.659], [3.791, 0.448, 20.54], [0.49, 0.581, 20.749], [0.455, 8.228, 23.129], [2.574, 0.572, 15.545], [7.454, 2.984, 23.136], [9.264, 9.878, 20.498], [7.456, 6.792, 24.661], [3.955, 2.98, 23.132], [0.469, 3.253, 20.948], [7.5, 1.96, 19.371], [0.456, 1.54, 24.658], [9.203, 5.645, 24.236], [5.706, 1.866, 22.847], [0.39, 8.504, 20.997], [7.39, 7.227, 19.308], [5.705, 5.644, 24.237], [9.204, 1.868, 22.845], [0.453, 4.349, 24.604], [2.288, 3.027, 19.061], [4.165, 1.984, 19.297], [6.238, -0.251, 16.562], [2.204, 7.114, 22.843], [5.312, 6.216, 16.204], [7.454, 8.233, 23.133], [6.606, 9.997, 13.004], [4.147, 6.445, 14.884], [5.796, 8.504, 16.514], [4.438, 8.254, 14.873], [9.075, 3.304, 12.6], [7.485, 2.329, 17.257], [3.825, 8.611, 17.287], [1.926, 4.595, 17.03], [2.352, 9.87, 17.042], [7.55, 3.306, 14.731], [9.294, 8.501, 18.914], [5.052, 1.75, 15.147], [8.947, 9.291, 16.52], [0.55, 3.313, 17.176], [10.139, 5.709, 12.587], [2.728, 5.522, 18.53], [9.013, 8.435, 13.211], [5.848, 0.803, 19.128], [2.489, 5.76, 15.531], [6.97, 1.609, 15.662], [7.448, 5.777, 20.853], [3.877, 1.189, 17.478], [10.202, 7.524, 11.918], [9.054, 4.382, 17.066], [3.09, 3.274, 16.126]]}, "run_times": ["melt and quench of 2 cells with the learned potential PET-MAD, 64 runs (169 atoms): 3,051 to 6,367 s each on 4 vCPUs (AMD EPYC).", "r²SCAN relaxation, 128 runs (169 atoms): 98 to 828 s each on 16 vCPUs (AMD EPYC, Intel Xeon).", "HSE06 single point, 3 runs (169 atoms): 492 to 898 s each on 16 vCPUs (AMD EPYC, Intel Xeon)."]}